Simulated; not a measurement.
{"formula": "BaPdAl", "space_group": "P4/nmm", "property": "plasma frequency and Fermi velocity", "method": {"name": "r²SCAN+rVV10", "program": "The DFT code and BoltzTraP2 26.3.1", "known_error": "In our tests on 28 metals, its plasma frequencies missed the measured ones by 13% in the median and were mostly too high, most of all in the magnets Fe and FeSn, at 1.7 and 2.6 times the measured."}, "notes": ["BoltzTraP2 interpolated the bands from 312 irreducible k-points. The sums over the Fermi surface are at 300 K, without spin–orbit coupling. The plasma frequency is Drude's, unscreened. All electrons are taken to have one mean free path λ, which isn't calculated. Correlations that make electrons heavier are left out."], "caution": "The crystal's structure or ground state is in some doubt; see the notes after the results.", "structure": {"origin_choice": 2, "cell": {"a": 4.273, "c": 8.974}, "sites": [["Ba", "2c", 0.25, 0.25, 0.3187], ["Pd", "2c", 0.25, 0.25, 0.8473], ["Al", "2a", 0.75, 0.25, 0]], "relaxed_in": "r²SCAN+rVV10", "starting_structure": "a calculated one from the Alexandria database"}, "values": {"plasma_frequency_eV": 4.23, "rms_fermi_velocity_1e5_m_per_s": 5.54, "resistivity_times_mean_free_path_1e-16_ohm_m2": 15.8, "lowest_plasma_frequency_eV": 1.75, "highest_plasma_frequency_eV": 5.04, "resistivity_times_mean_free_path_along_best_axis_1e-16_ohm_m2": 11.3, "resistivity_times_mean_free_path_along_worst_axis_1e-16_ohm_m2": 73.7}, "ground_state": {"method": "r²SCAN+rVV10", "program": "dft", "energy_above_hull_meV_per_atom": 34, "magnetic_order": "none"}, "notes_on_the_results": {"notes": ["The plasma frequency is 5.04 eV in the ab plane and 1.75 along c, with a root mean square of 4.23. On their own k-mesh, these sums have 0.61 states per eV and atom at the Fermi level.", "The resistivity times λ is 11.3 × 10⁻¹⁶ Ω m² in the ab plane and 73.7 along c, with a harmonic mean of 15.8.", "The remaining notes are on the crystal's structure and ground state.", "Another structure of this formula, one built by analogy with a form of BaPdGa, in space group P2_13, lies 28 meV per atom below the crystal."]}, "run_times": {"this_property": ["r²SCAN+rVV10 single point with band energies (6 atoms, 294 k-points, bands at 56 k-points): 11 s on 4 vCPUs (AMD EPYC).", "r²SCAN+rVV10 single point with band energies, 4 runs (6 atoms, 294 k-points): from 7 s (bands at 126 k-points) to 11 s (bands at 320 k-points) on 16 vCPUs, summing to 32 s.", "BoltzTraP2, band interpolation and Boltzmann transport, 3 runs (6 atoms, 5 bands): from 4 s (126 irreducible k-points) to 5 s (312 irreducible k-points) on 4 vCPUs (AMD EPYC), summing to 14 s.", "Together these used 10 vCPU-minutes."]}}